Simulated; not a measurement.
{"formula": "C12H22CaO14", "space_group": "C2", "property": "large polarons", "method": {"name": "r²SCAN+rVV10, by Fröhlich's model and Feynman's solution of it, from the band masses, the Born charges and the vibrations at Γ, with the response to a field in r²SCAN", "program": "dft", "known_error": "In our tests on six simple semiconductors and halides, the electrons' coupling lay within 20% of the value that follows from measurements in five (listed by Devreese, arXiv:cond-mat/0004497) and was half of it in CuCl (whose measured phonon we took from memory), and holes, edges of d or f bands and compounds of Pb, Bi or Po weren't tested."}, "notes": ["Masses are in electron masses, at the polar phonons' energy from each band edge, and α is the Fröhlich coupling. The model leaves out short-range forces, which can trap a carrier whatever its α.", "Here k is in the reciprocal vectors of the cell that is given.", "The remaining notes are on the crystal's structure and ground state.", "The gap in r²SCAN+rVV10 is typically 20 to 30% too narrow, by our tests."], "structure": {"cell": {"a": 15.56, "b": 5.747, "c": 8.988, "beta": 100.54}, "sites": [["Ca", "2a", 0, 0.0054, 0], ["H", "4c", 0.0144, 0.8849, 0.3705], ["H", "4c", 0.0817, 0.5431, 0.0877], ["H", "4c", 0.12, 0.743, 0.8236], ["H", "4c", 0.1151, 0.5696, 0.3626], ["H", "4c", 0.1289, 0.1958, 0.2562], ["H", "4c", 0.1209, 0.9739, 0.4608], ["H", "4c", 0.1163, 0.0625, 0.6648], ["H", "4c", 0.1882, 0.4134, 0.6168], ["H", "4c", 0.2116, 0.9058, 0.1873], ["H", "4c", 0.2242, 0.5286, 0.0865], ["H", "4c", 0.2491, 0.3587, 0.389], ["C", "4c", 0.0801, 0.9279, 0.3529], ["C", "4c", 0.118, 0.7177, 0.2863], ["C", "4c", 0.1201, 0.3129, 0.8392], ["C", "4c", 0.1472, 0.0753, 0.7844], ["C", "4c", 0.2122, 0.7623, 0.2681], ["C", "4c", 0.2467, 0.051, 0.7941], ["O", "4c", 0.064, 0.6771, 0.1435], ["O", "4c", 0.0716, 0.1215, 0.252], ["O", "4c", 0.0956, 0.3185, 0.9651], ["O", "4c", 0.1156, 0.9, 0.8698], ["O", "4c", 0.1248, 0.4842, 0.7541], ["O", "4c", 0.2354, 0.3399, 0.2788], ["O", "4c", 0.2382, 0.3301, 0.5885]], "relaxed_in": "r²SCAN+rVV10", "starting_structure": "a measured one from the Crystallography Open Database"}, "values": {"electron_frohlich_coupling": 5.55, "electron_polaron_binding_meV": null, "electron_polaron_mass_m_e": null, "hole_frohlich_coupling": null, "hole_polaron_binding_meV": null, "hole_polaron_mass_m_e": null, "mean_longitudinal_polar_phonon_meV": 59}, "ground_state": {"method": "r²SCAN+rVV10", "program": "dft", "energy_above_hull_meV_per_atom": 182, "magnetic_order": "none"}, "notes_on_the_results": {"notes": ["ε∞ is 2.51 and ε₀ is 3.87, and 1/ε∞ − 1/ε₀, as a mean over directions, is 0.139. The longitudinal polar modes that screen most lie between 14 and 203 meV. One mean stands for them only roughly.", "Electrons, at the zone-boundary point k = (1, 0, 0): the conductivity mass is 5.7, and α uses ⟨√m⟩² = 5.3. Summed over the polar modes, α is 5.55, and with a mean phonon of 58 meV the length √(ħ/2mω) is 3.5 Å. The polaron is bound by 355 meV, and its mass is 36. With the band's anisotropy, the coupling adds to the polaron's mass, to first order, as α = 6.27 would in a round band. By direction and band, the masses run from about 3.5 to 16 or more, so one mass stands for them only roughly. The polaron's binding and mass count as no value, since so strongly coupled a carrier may well trap itself and hop, which a large polaron's model doesn't describe. Many carriers would lie further from the edge than the band was followed, so the conductivity mass and the polaron's mass are rough.", "Holes, at the zone-boundary point k = (0.5, 0.5, −0.5): the conductivity mass is 5.4, and α uses ⟨√m⟩² = 9.7. Summed over the polar modes, α is 7.33, and with a mean phonon of 58 meV the length √(ħ/2mω) is 2.6 Å. The polaron is bound by 502 meV, and its mass is 410. With the band's anisotropy, the coupling adds to the polaron's mass, to first order, as α = 13.50 would in a round band. By direction and band, the masses run from about 2.0 to 87 or more, so one mass stands for them only roughly. The polaron's binding and mass are unsure, since so strongly coupled a carrier may well trap itself and hop, which a large polaron's model doesn't describe. Many carriers would lie further from the edge than the band was followed, so the conductivity mass and the polaron's mass are rough. None of these numbers for the holes counts as a value, since in some directions their band turns back short of the energy at which its mass is fitted, so that the fitted masses jump from one direction to the next, and since in r²SCAN+rVV10 another valley at a point near k = (0.89, 0.44, 0), or a flat stretch of the band, lies within 0.05 eV of their edge, and the model leaves that out.", "Each band within 0.12 eV of an edge is calculated out to 0.4 Å⁻¹ from it, and interpolated smoothly between the calculated directions. The conductivity mass is from the carriers' mean squared speed in those bands, by Boltzmann's weights. Their kT is set to two fifths of the phonons' energy, so that a parabolic band's current would be carried at that energy.", "For the coupling and the range of masses, a band is taken as a parabola in each direction, which understates α and the polaron's mass where it flattens further out. Where it doesn't reach the phonons' energy, the parabola is fitted where it comes nearest to that, and is rough. In the coupling, a split-off band counts by its Boltzmann factor at 300 K, or is left out if it's over 0.04 eV away and flat in some direction. A polaron's mass is the conductivity mass times the factor that Feynman's whole solution gives for the ellipsoid that best fits its band.", "The remaining notes are on the crystal's structure and ground state.", "Its volume ends 6% smaller than in the measured structure from which it began. The calculation leaves out thermal and zero-point expansion."]}, "run_times": {"this_property": ["r²SCAN+rVV10 finite-difference Γ-point phonons with their ground state (49 atoms, 30 k-points): 20 min on 16 vCPUs (Intel Xeon).", "r²SCAN DFPT permittivity and Born charges with their ground state (49 atoms, 30 k-points, further k-points of its own for the field's response): 50 s on 16 vCPUs (Intel Xeon).", "r²SCAN+rVV10 single point with band energies, 5 runs (49 atoms, 30 k-points): from 12 s (bands at 8 k-points) to 2.0 min (bands at 189 k-points) on 16 vCPUs (Intel Xeon), summing to 3.7 min.", "Together these used 6.5 vCPU-hours."]}}